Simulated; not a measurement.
{"fragment": "O2", "formula": "O2", "covered_by": "O*, 16 in the cell, or 12.9 a nm²", "face": "tetragonal WSi₂(112)", "about": "Part of a network of reactions for the thermal atomic layer deposition of WSi2 on itself. The slab was cut from the crystal at rev-vdW-DF2's lattice (a = 3.226, c = 7.858 Å), and is 8.4 Å thick, with its lowest 57% of atoms held and Si outermost. In rev-vdW-DF2 it had the lowest surface energy of 19 endings of 9 low-index faces that aren't polar, each in its smallest cell, at chemical potentials midway between those of the film's equilibria with its two neighbouring solids. In rev-vdW-DF2's tests of this slab with Cl, CO and an adatom, a finer k-mesh than the energies' moved an energy of adsorption by up to 0.005 eV (0.3%), a wider cell (where the site was the same) by 0.04 eV (2.4%), and more held layers by 0.09 eV (5.5%), where the percentages are of those energies' mean size. Its outer atoms shift off their symmetric places, in patterns that lie within 0.02 eV a cell of one another. The film is taken to be this form of the crystal, though it may grow in another, or be amorphous.", "method": "Plane-wave PAW DFT in our DFT code. rev-vdW-DF2 made the structures and vibrations, from starts that learned potentials proposed, and r²SCAN+rVV10, optB88-vdW and RPBE are single points on those structures. optB88-vdW is close kin to rev-vdW-DF2, so their agreement shows little. RPBE has no dispersion, so it binds large fragments too weakly, to the slab and to each other. A star marks what is adsorbed. Energies are electronic, with no zero-point energy unless they say so. PET-MAD ran with D3 dispersion. The slab is W24Si60, with its lowest 48 atoms held, in a cell of 1.24 nm² by 25 Å, with a dipole correction. Its k-mesh is 2×2 shifted for structures and 3×3 for energies, which are extrapolated from a Gaussian smearing of 0.2 eV. Each energy had a search for lower electronic states. rev-vdW-DF2's also tested for a magnet, and the other methods have spin only where it found one. In a bond or a structure the slab's atoms are marked (s) and the layer's (l), and z is from the slab's highest atom under the layer alone. Atoms count as bonded within 1.22 times the sum of their covalent radii plus 0.1 Å, and hollows of different stacking aren't told apart. Wavenumbers are with the slab held still, so by the reduced mass the stretch of a bond to one of its atoms is too low, by up to about half where that atom is much the lighter. The layer is held still too, so the stretch of a heavy atom's bond to one of its light atoms can be several times too low. The layer's copies are spectators, and whatever the equation names is added to them. Every structure has that same count, which stay whole on the slab but are arranged anew, and its energy is taken against the layer alone, as its own search arranged it, which needn't be the lowest way. What is added can squeeze the spectators into the rest of a small cell, which can cost more than on a wide face at this coverage. Only a metal atom that is added, bare or in a complex, may bond to spectators, and not if one of its ligands is their like. Any other bond to one counts as another species, and so as another step. Whether such a layer would form, or last at a process's temperature, isn't tested here.", "the_layer_alone_in_rev-vdW-DF2": {"copies_by_their_bonds": {"O to 2 Si": 12, "O to 2 Si and 1 W": 3, "O to 1 Si and 1 W": 1}, "copies_under_a_slab_atom": 3, "it_rebuilds_the_face": "It moves atoms of the slab by up to about 1.7 Å."}, "known_errors": ["Against 9 binding energies of H, O and small molecules on Ru, Rh and Ir, derived from measurements, the mean absolute error was 0.33 eV (29% of the mean size) in rev-vdW-DF2, 0.49 (43%) in r²SCAN+rVV10, 0.33 (29%) in optB88-vdW and 0.29 (25%) in RPBE. In rev-vdW-DF2, all of them were too strong. RPBE's error is mostly that of NH₃ and two alkanes, which it binds too weakly or not at all. In rev-vdW-DF2, 7 differences between them of over 0.2 eV (0.61 on average) were 25% off, and 100% had the right sign. So rev-vdW-DF2 missed our pass mark (0.2 eV and 25%, with differences under 50% off and 85% right in sign). Trends between faces are barely tested. No measured case had a halogen, a precursor or a large ligand, or was on Mo or a compound.", "That check is of clean faces. Among spectators only two values were checked, water's binding among O on Ru and CO's barrier to burning among O on Rh (with 0.44 of a layer, against the measured 0.5), and the mean absolute error was 0.18 eV (20% of the mean size) in rev-vdW-DF2, 0.33 (37%) in r²SCAN+rVV10, 0.18 (21%) in optB88-vdW and 0.27 (30%) in RPBE. These are too few for a pass.", "A lower arrangement may exist. A fragment that is no step's reactant has seldom had such a start.", "Of 161 random states and tops on covered faces, a search twice as long from another seed found one lower by over 0.1 eV for 29 (18%), by 1.12 eV at most, and only a higher one for 25. It found one for 1 of the 2 that had none.", "In 14 random cases with no spin in the narrower cells, VASP's r²SCAN+rVV10 gave the saddles' heights over their two ends within 0.008 eV of this program's on average (1.0% of their mean size), and 0.04 eV at worst."], "search": "The learned potential PET-MAD relaxed 112 starts, and then 64 changes to the lowest. The starts brought the free molecule down onto the layer or into a hole in it, or took its poses from the clean face, so a lower form may lie behind a barrier. Some were set aside, as it broke up (35 starts); one of the slab's atoms left its site (6 starts). Another learned potential relaxed the lowest again. DFT relaxed 4 of the proposed structures.", "reaction": "O2(g) → O2*", "its_energy_eV": {"covered": {"rev-vdW-DF2": -2.62, "r²SCAN+rVV10": -2.9, "optB88-vdW": -2.81, "RPBE": -1.93, "range": "0.97 eV, 38% of their mean size (0.28 eV without RPBE)", "signs": "agree"}}, "in_rev-vdW-DF2": {"bonded": "O to 2 Si; O to 1 Si", "bonds_to_the_slab_Å": {"O1–Si(s)": [1.84, 1.91], "O2–Si(s)": [1.76]}, "own_bonds_Å": {"O1–O2": 1.49}, "bader_charge_e": -1.64, "bader_charges_e": {"O1": -0.91, "O2": -0.73}, "work_function_eV": {"the_layer_alone": 5.9, "with_it": 6.1}, "to_the_nearest_spectators_Å": ["O2–O(l) 2.60", "O1–O(l) 2.62", "O2–O(l) 2.67"], "structure_Å": "O1 0.00 0.00 1.20; O2 -0.51 -1.34 1.61; Si(s) -1.22 0.52 -0.09; Si(s) 1.28 -0.39 -0.16; Si(s) -1.07 -2.27 0.24; O(l) -0.37 -3.74 0.62; O(l) -0.81 2.10 -0.15; O(l) -2.68 -2.54 0.64"}, "notes": ["On the clean face it relaxed to 2 O*."], "doubts": ["Some of these results are doubtful; see the notes after them."], "notes_on_the_results": {"doubts": ["O2*, with the layer, moves an atom of the slab by about 2.16 Å, so it doesn't simply lie on the face as that was cut.", "On PET-MAD 38 of 112 starts of O2* broke up, so it may split where it reaches the slab, as most of those starts put it in a ready hole in the layer. Its state is only the lowest that stayed whole."]}, "run_times": ["a search for a fragment's layers with the learned potential PET-MAD (113 atoms): 4,256 s on 16 vCPUs (AMD EPYC).", "anneals by molecular dynamics, and relaxations with a learned potential, and not DFT (100 atoms): 118 s on one shared H100.", "relaxations with a learned potential, and not DFT, 2 runs (100 to 102 atoms): 1 to 2 s each on one shared H100.", "rev-vdW-DF2 relaxation of a slab in our DFT code, 7 runs (100 to 102 atoms): 103 to 238 s each on 16 vCPUs (AMD EPYC, Intel Xeon).", "rev-vdW-DF2 single point on a slab in our DFT code, with a search for lower electronic states, 4 runs (100 to 102 atoms): 46 to 518 s each on 16 vCPUs (AMD EPYC, Intel Xeon).", "a search for a fragment's poses with the learned potential PET-MAD (86 atoms): 443 s on 16 vCPUs (AMD EPYC).", "a search for a fragment's poses among spectators with the learned potential PET-MAD (102 atoms): 876 s on 16 vCPUs (Intel Xeon).", "r²SCAN+rVV10 single point on a slab in our DFT code, with a search for lower electronic states, 2 runs (100 to 102 atoms): 124 to 146 s each on 16 vCPUs (AMD EPYC).", "optB88-vdW single point on a slab in our DFT code, with a search for lower electronic states, 2 runs (100 to 102 atoms): 43 to 60 s each on 16 vCPUs (AMD EPYC).", "RPBE single point on a slab in our DFT code, with a search for lower electronic states, 2 runs (100 to 102 atoms): 41 to 63 s each on 16 vCPUs (AMD EPYC, Intel Xeon).", "rev-vdW-DF2 force constants of an adsorbate by finite differences in our DFT code (102 atoms): 210 s on 16 vCPUs (Intel Xeon)."]}